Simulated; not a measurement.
{"formula": "Sr4Cu3Al", "space_group": "Pmm2", "property": "relaxed structure and formation energy", "method": {"name": "r²SCAN", "program": "dft", "known_error": "On alloys and other crystals with few anions or none in our tests, it missed measured formation enthalpies by 0.05 eV per atom and volumes by 1.5% on average. Its competing phases and elements may have used any of our builds. Put on one zero, their energies agreed within 0.13 meV per atom in nine of ten, but about one magnetic run in fifty ended in another state."}, "notes": ["A learned potential took the relaxation's first steps, and DFT finished it. No distortion of lower symmetry was looked for, except any that an order of spins or orbitals brings, so the crystal may be unstable against one.", "The hull is built from a list of measured and predicted phases of these elements, in the same method. Most of those were relaxed by a learned potential and then loosely by DFT, which in a few left the potential's cell as it was.", "In our tests the cohesive energies of 22 transition metals missed by 0.4 eV per atom on average, and a compound carries its elements' errors in proportion.", "The states at the Fermi level are averaged over about 0.1 eV.", "A label such as Sr1 counts that element's sites, in the structure's order.", "The formation energy is relative to fcc Sr (ferromagnetic in r²SCAN, unlike the real metal; the moments lower that metal by about 8 meV per Sr atom), fcc Cu and fcc Al.", "Our list of phases has no other structure of this formula, so none was compared."], "values": {"formation_energy_eV_per_atom": -0.06, "energy_above_hull_meV_per_atom": 88, "cohesive_energy_eV_per_atom": 2.87, "band_gap_eV": 0.0, "states_at_fermi_level_per_eV_per_atom": 0.73, "unenhanced_sommerfeld_coefficient_mJ_per_K2_per_mol_of_atoms": 1.71, "density_g_per_cm3": 3.98, "volume_Å3_per_atom": 29.62, "magnetic_order": "none", "dimensions_of_bonding": 3, "is_polar": true, "nearest_neighbours_Å": {"Cu–Cu": 2.48, "Cu–Al": 2.5, "Sr–Cu": 3.14, "Sr–Al": 3.27}, "neighbours": {"Sr1": "3 Cu (2 at 3.21 and 1 at 3.56 Å), 4 Al at 3.40 Å and 6 Sr (2 at 4.05 and 4 at 4.09 Å)", "Sr2": "7 Cu (2 at 3.14, 4 at 3.38 and 1 at 3.57 Å) and 6 Sr (2 at 3.86 and 4 at 4.01 Å)", "Sr3": "2 Al at 3.27 Å, 5 Cu (4 at 3.42 and 1 at 3.43 Å) and 6 Sr (4 at 4.01 and 2 at 4.05 Å)", "Sr4": "6 Cu (2 at 3.15 and 4 at 3.38 Å), 1 Al at 3.61 Å and 6 Sr (2 at 3.86 and 4 at 4.09 Å)", "Cu1 and Cu3": "2 Cu at 2.48 Å (128° apart) and 7 Sr at 3.14 to 3.56 Å", "Cu2": "2 Al at 2.50 Å (126° apart) and 7 Sr (2 at 3.21, 4 at 3.42 and 1 at 3.57 Å)", "Al": "2 Cu at 2.50 Å (126° apart) and 7 Sr (2 at 3.27, 4 at 3.40 and 1 at 3.61 Å)"}, "lowest_mixture_of_other_formulas": [{"formula": "SrCu2Al", "space_group": "R-3m", "share_of_atoms": 0.5, "formation_energy_eV_per_atom": -0.258, "structure_is_by_analogy": true}, {"formula": "SrCu", "space_group": "P6_3/mmc", "share_of_atoms": 0.25, "formation_energy_eV_per_atom": -0.076, "structure_is_from": "the Materials Project"}, {"formula": "Sr", "share_of_atoms": 0.25}], "energy_above_that_mixture_meV_per_atom": 88}, "structure": {"cell": {"a": 4.451, "b": 4.643, "c": 11.466}, "sites": [["Sr", "1a", 0, 0, 0], ["Sr", "1b", 0, 0.5, 0.4952], ["Sr", "1c", 0.5, 0, 0.7046], ["Sr", "1d", 0.5, 0.5, 0.22], ["Cu", "1a", 0, 0, 0.3107], ["Cu", "1b", 0, 0.5, 0.8062], ["Cu", "1c", 0.5, 0, 0.4058], ["Al", "1d", 0.5, 0.5, 0.9048]], "relaxed_in": "r²SCAN", "before_relaxation": {"source": "a guess, made by putting other elements into a known structure and scaling its cell", "space_group": "Pmm2", "cell": {"a": 4.451, "b": 4.547, "c": 11.78}, "sites": [["Sr", "1a", 0, 0, 0], ["Sr", "1b", 0, 0.5, 0.4943], ["Sr", "1c", 0.5, 0, 0.7114], ["Sr", "1d", 0.5, 0.5, 0.2187], ["Cu", "1a", 0, 0, 0.3047], ["Cu", "1b", 0, 0.5, 0.8047], ["Cu", "1c", 0.5, 0, 0.4103], ["Al", "1d", 0.5, 0.5, 0.9101]]}}, "notes_on_the_results": {"notes": ["No lower state came from starting with parallel or opposed spins. The relaxation ended with a net 0.18 μB in its cell of 8 atoms, which counts as only a trace, so the final run had no spin."]}, "run_times": {"relaxation_and_ground_state": ["The learned potential PET-MAD, first guess at the structure, which DFT may not use (8 atoms): 12 s on 4 vCPUs (AMD EPYC).", "r²SCAN single point, 12 runs (8 atoms): from 15 s (128 k-points, light settings) to 82 s (128 k-points, spin-polarised, light settings) on 4 vCPUs, summing to 9.0 min.", "r²SCAN relaxation (8 atoms, 168 k-points, spin-polarised, 4 steps): 34 s on 16 vCPUs (Intel Xeon).", "r²SCAN single point with band energies (8 atoms, 196 k-points, bands at 186 k-points): 7 s on 16 vCPUs (AMD EPYC).", "Together these used 48 vCPU-minutes."]}}